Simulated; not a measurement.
{"formula": "CeRhSn", "space_group": "P-62m", "property": "magnetic moments under pressure", "method": {"name": "r²SCAN, from cells of slightly less and more volume with the shape and atoms relaxed, at 0 K", "program": "dft", "known_error": "In our tests of r²SCAN on three strongly magnetic metals, the net moment's fall with pressure was within 12% of the measured one in two of them, but three times too small in YFe₂, and in 29 crystals whose d ln m/d ln V was 1 or more, another meta-GGA found no magnetic order in half, and typically differed by a factor of two in the rest."}, "notes": ["The values leave out spin–orbit coupling.", "The remaining notes are on the crystal's structure and ground state.", "r²SCAN leaves the 4f electron of trivalent Ce at the Fermi level, which can make an insulator a metal. A partly filled 4f shell has several states in r²SCAN, and a calculation can end in one that is up to 0.1 eV per atom above the lowest.", "r²SCAN can give a metal moments that are too large, or that the real one lacks, and can choose the wrong order."], "caution": "Some of these results are doubtful; see the notes after them.", "structure": {"cell": {"a": 7.464, "c": 4.092}, "sites": [["Ce", "3f", 0.4153, 0, 0], ["Rh", "1a", 0, 0, 0], ["Rh", "2d", "1/3", "2/3", 0.5], ["Sn", "3g", 0.7501, 0, 0.5]], "relaxed_in": "r²SCAN", "starting_structure": "a calculated one from the Materials Project"}, "values": {"log_moment_slope_with_log_volume": 3.51, "hydrostatic_bulk_modulus_GPa": 101}, "ground_state": {"method": "r²SCAN", "program": "dft", "energy_above_hull_meV_per_atom": 0, "magnetic_order": "antiferromagnetic", "kind_of_order_is_decided_in_this_method": false}, "notes_on_the_results": {"notes": ["With 2% less and more volume (steps of 0.02 in ln V), and the shape and atoms relaxed, in the same magnetic order, the pressure changes by +2.12 and −1.92 GPa, which is a bulk modulus of 101 GPa. Each 1% of volume changes a by 0.33% and c by 0.35%.", "The integral of the spin density's size, which is 0.25 μB per atom, changes by −7.46% when squeezed and by +6.60% when stretched, so d ln m/d ln V is 3.51.", "Its elastic constants didn't settle whether the structure is mechanically stable, and these results are for it with its symmetry kept.", "The remaining notes are on the crystal's structure and ground state.", "Learned potentials relaxed some other structures of this formula and put them higher, and DFT didn't calculate them, so one may still be lower.", "The magnetic order is undecided, since the lowest states are too close to rank with confidence.", "In its magnetic order, a distortion strains the crystal by up to 0.2% and shifts atoms by up to 0.06 Å, which is averaged out in the structure that is given."]}, "run_times": {"this_property": ["r²SCAN relaxation in a fixed cell, 5 runs (18 atoms, 240 k-points, spin-polarised): from 8.0 min (3 steps) to 12 min (5 steps) on 16 vCPUs (AMD EPYC), summing to 48 min.", "r²SCAN relaxation in a fixed cell (18 atoms, 240 k-points, spin-polarised, 4 steps): 12 min on 32 vCPUs (AMD EPYC).", "r²SCAN relaxation in a fixed cell, with its SCF unconverged (18 atoms, 240 k-points, spin-polarised): 7.9 min on 16 vCPUs (AMD EPYC).", "Together these used 21 vCPU-hours."]}}